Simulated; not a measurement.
{"formula": "CaMg30NiO32", "space_group": "P4/mmm", "property": "relaxed structure and formation energy", "method": {"name": "r²SCAN+U (U = 2.4 eV on Ni)", "program": "dft", "known_error": "On oxides and halides with a U in our tests, it missed measured formation enthalpies by 0.03 eV per atom and volumes by 1% on average. Its competing phases and elements may have used any of our builds. Put on one zero, their energies agreed within 0.13 meV per atom in nine of ten, but about one magnetic run in fifty ended in another state."}, "notes": ["A learned potential took the relaxation's first steps, and DFT finished it. No distortion of lower symmetry was looked for, except any that an order of spins or orbitals brings, so the crystal may be unstable against one.", "The hull is built from a list of measured and predicted phases of these elements, in the same method. Most of those were relaxed by a learned potential and then loosely by DFT, which in a few left the potential's cell as it was.", "The energies of the metals with a U, and of O₂, F₂ and Cl₂, each have a shift that is fitted to measured formation enthalpies.", "A label such as Mg1 counts that element's sites, in the structure's order.", "The formation energy is relative to fcc Ca, hcp Mg, Ni's fitted energy and O₂'s fitted energy.", "In our tests on oxides of divalent Mn or Ni, the gap in r²SCAN with a U was mostly too narrow, by up to 1.8 eV.", "r²SCAN+U can choose the wrong magnetic order, or give one to a crystal that really has none."], "caution": "Some of these results are doubtful; see the notes after them.", "values": {"formation_energy_eV_per_atom": -2.983, "energy_above_hull_meV_per_atom": 17, "band_gap_eV": 4.34, "density_g_per_cm3": 3.68, "volume_Å3_per_atom": 9.44, "magnetic_order": "ferromagnetic", "kind_of_order_is_decided_in_this_method": false, "net_moment_μB_per_formula_unit": 2.0, "dimensions_of_bonding": 3, "is_polar": false, "nearest_neighbours_Å": {"Mg–O": 2.01, "Ni–O": 2.1, "Ca–O": 2.22}, "neighbours": {"Ca": "6 O at 2.22 Å [CaO₆ octahedron]", "Mg1, Mg2, Mg3 and Mg4": "6 O at 2.01 to 2.13 Å [MgO₆ octahedron]", "Mg5, Mg6, Mg7 and Mg8": "6 O at 2.08 to 2.15 Å [MgO₆ octahedron, angles 87 to 94°]", "Ni": "6 O (4 at 2.10 and 2 at 2.13 Å) [NiO₆ octahedron]", "O1 and O4": "5 Mg at 2.01 to 2.15 Å and 1 Ca at 2.22 Å", "O2 and O6": "5 Mg at 2.08 to 2.12 Å and 1 Ni at 2.10 to 2.13 Å", "O3, O5, O7 and O8": "6 Mg at 2.09 to 2.13 Å"}, "shortest_distances_of_other_pairs_Å": {"Mg–Ni": 2.95, "Mg–Mg": 2.95, "Ca–Mg": 3.02}, "lowest_mixture_of_other_formulas": [{"formula": "MgO", "space_group": "Fm-3m", "share_of_atoms": 0.844, "formation_energy_eV_per_atom": -3.047, "structure_is_from": "the Materials Project"}, {"formula": "Mg3NiO4", "space_group": "Pm-3m", "share_of_atoms": 0.125, "formation_energy_eV_per_atom": -2.607, "structure_is_from": "the Materials Project"}, {"formula": "CaO", "space_group": "Fm-3m", "share_of_atoms": 0.031, "formation_energy_eV_per_atom": -3.293, "structure_is_from": "the Materials Project"}], "energy_above_that_mixture_meV_per_atom": 17}, "structure": {"cell": {"a": 8.453, "c": 8.453}, "sites": [["Ca", "1a", 0, 0, 0], ["Mg", "1b", 0, 0, 0.5], ["Mg", "1d", 0.5, 0.5, 0.5], ["Mg", "2e", 0, 0.5, 0.5], ["Mg", "2f", 0, 0.5, 0], ["Mg", "4j", 0.2536, 0.2536, 0], ["Mg", "4k", 0.2504, 0.2504, 0.5], ["Mg", "8s", 0.2531, 0, 0.2529], ["Mg", "8t", 0.2509, 0.5, 0.2498], ["Ni", "1c", 0.5, 0.5, 0], ["O", "2g", 0, 0, 0.2626], ["O", "2h", 0.5, 0.5, 0.2516], ["O", "4i", 0, 0.5, 0.252], ["O", "4l", 0.2628, 0, 0], ["O", "4m", 0.2522, 0, 0.5], ["O", "4n", 0.251, 0.5, 0], ["O", "4o", 0.2508, 0.5, 0.5], ["O", "8r", 0.2502, 0.2502, 0.2497]], "relaxed_in": "r²SCAN+U (U = 2.4 eV on Ni)", "before_relaxation": {"source": "a calculated one from the Materials Project", "space_group": "P4/mmm", "cell": {"a": 8.557, "c": 8.558}, "sites": [["Ca", "1a", 0, 0, 0], ["Mg", "1b", 0, 0, 0.5], ["Mg", "1d", 0.5, 0.5, 0.5], ["Mg", "2e", 0, 0.5, 0.5], ["Mg", "2f", 0, 0.5, 0], ["Mg", "4j", 0.2535, 0.2535, 0], ["Mg", "4k", 0.2503, 0.2503, 0.5], ["Mg", "8s", 0.2531, 0, 0.2528], ["Mg", "8t", 0.2508, 0.5, 0.2496], ["Ni", "1c", 0.5, 0.5, 0], ["O", "2g", 0, 0, 0.2623], ["O", "2h", 0.5, 0.5, 0.2512], ["O", "4i", 0, 0.5, 0.2518], ["O", "4l", 0.2625, 0, 0], ["O", "4m", 0.2521, 0, 0.5], ["O", "4n", 0.2511, 0.5, 0], ["O", "4o", 0.2507, 0.5, 0.5], ["O", "8r", 0.25, 0.25, 0.2495]]}}, "notes_on_the_results": {"notes": ["Through its 6 O, Ca shares edges with 12 Mg, and corners with 6 Mg. Through its 6 O, each Mg shares edges with 0 to 1 Ca, 10 to 12 Mg and 0 to 1 Ni, and corners with 0 to 2 Ca, 2 to 6 Mg (Mg–O–Mg 176 to 180°) and 0 to 2 Ni. Through its 6 O, Ni shares edges with 12 Mg, and corners with 6 Mg.", "The magnetic order is undecided, since the lowest states are too close to rank with confidence. The spins lie 8.5 Å or more apart and hardly couple, so they would be paramagnetic at all but the lowest temperatures.", "The gap depends on the order: in r²SCAN+U and on the same k-points, another state, with opposed spins and no net moment, has a gap that is 0.06 eV wider.", "Occupations of the d shells' natural orbitals, out of 1 for each spin, with U = 2.4 eV on Ni: Ni, majority 1.00 × 5 and minority 1.00 × 3, 0.16, 0.15.", "Whether the band gap is direct is left open, since the calculated cell is nearly 32 copies of a smaller one, whose bands it folds together."]}, "run_times": {"relaxation_and_ground_state": ["The learned potential PET-OMat, first guess at the structure, which DFT may not use (64 atoms): 15 s on 4 vCPUs (AMD EPYC).", "r²SCAN+U single point, 11 runs (spin-polarised): from 7 s (64 atoms, 3×3×3 k-mesh, light settings) to 2.2 min (128 atoms, 4×4×4 k-mesh) on 16 vCPUs, summing to 6.8 min.", "r²SCAN+U single point (64 atoms, 3×3×3 k-mesh, light settings): 30 s on 4 vCPUs (Intel Xeon).", "r²SCAN+U relaxation (64 atoms, 3×3×3 k-mesh, spin-polarised, 4 steps): 23 s on 16 vCPUs (Intel Xeon).", "r²SCAN+U single point with band energies, 2 runs (64 atoms, 128 k-points, spin-polarised): 95 s (bands at 23 k-points) and 2.5 min (bands at 52 k-points) on 16 vCPUs (Intel Xeon).", "Together these used 3.0 vCPU-hours."]}}